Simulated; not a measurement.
{"formula": "Pd5PtIn6", "space_group": "Cmmm", "property": "plasma frequency and Fermi velocity", "method": {"name": "r²SCAN", "program": "The DFT code and BoltzTraP2 26.3.1", "known_error": "In our tests on 28 metals, its plasma frequencies missed the measured ones by 13% in the median and were mostly too high, most of all in the magnets Fe and FeSn, at 1.7 and 2.6 times the measured."}, "notes": ["BoltzTraP2 interpolated the bands from 2940 irreducible k-points. The sums over the Fermi surface are at 300 K, without spin–orbit coupling. The plasma frequency is Drude's, unscreened. All electrons are taken to have one mean free path λ, which isn't calculated. Correlations that make electrons heavier are left out."], "structure": {"cell": {"a": 4.63, "b": 13.896, "c": 6.524}, "sites": [["Pd", "2a", 0, 0, 0], ["Pd", "4i", 0, 0.3345, 0], ["Pd", "4j", 0, 0.329, 0.5], ["Pt", "2d", 0, 0, 0.5], ["In", "4l", 0, 0.5, 0.2518], ["In", "8n", 0, 0.1662, 0.249]], "relaxed_in": "r²SCAN", "starting_structure": "a calculated one from the Alexandria database"}, "values": {"plasma_frequency_eV": 7.02, "rms_fermi_velocity_1e5_m_per_s": 10.4, "resistivity_times_mean_free_path_1e-16_ohm_m2": 10.6, "lowest_plasma_frequency_eV": 6.77, "highest_plasma_frequency_eV": 7.34, "resistivity_times_mean_free_path_along_best_axis_1e-16_ohm_m2": 9.8, "resistivity_times_mean_free_path_along_worst_axis_1e-16_ohm_m2": 11.2}, "ground_state": {"method": "r²SCAN", "program": "dft", "energy_above_hull_meV_per_atom": 31, "magnetic_order": "none"}, "notes_on_the_results": {"notes": ["The plasma frequency is 7.34 eV along a, 6.94 along b and 6.77 along c, with a root mean square of 7.02. On their own k-mesh, these sums have 0.30 states per eV and atom at the Fermi level.", "The resistivity times λ is 9.80 × 10⁻¹⁶ Ω m² along a, 11.0 along b and 11.2 along c, with a harmonic mean of 10.6."]}, "run_times": {"this_property": ["r²SCAN single point with band energies, 12 runs (12 atoms, 192 k-points): from 12 s (bands at 72 k-points) to 37 s (bands at 980 k-points) on 16 vCPUs (AMD EPYC), summing to 4.7 min.", "BoltzTraP2, band interpolation and Boltzmann transport, 5 runs (12 atoms, 8 bands): from 13 s (72 irreducible k-points) to 60 s (2,940 irreducible k-points) on 4 vCPUs (Intel Xeon), summing to 2.1 min.", "Together these used 83 vCPU-minutes."]}}